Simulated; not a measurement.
{"formula": "Sr2RhAs", "space_group": "Amm2", "property": "optical response and colour of a metal", "method": {"name": "r²SCAN+rVV10", "program": "dft", "known_error": "In our tests on 21 metals, its reflectance near 633 nm missed the measured one by 4 percentage points in the median, but by 19 to 28 in copper, TiN and AuAl₂, and in an earlier test by 38 in VN."}, "notes": ["The spectrum is that of independent particles, without local fields or spin–orbit coupling. The free electrons' damping isn't calculated, but taken as 0.1 eV. The transitions between bands are smeared by 0.1 eV, and their lifetimes, which would smooth peaks and dips, are left out.", "A reflectance is a flat surface's at normal incidence, and the colour is that of its mirror reflection in daylight. They and ε are means over polarisations. The film is free-standing and has that mean ε, and the sunlight is AM1.5G. The sphere is far smaller than the wavelength, and a value for a range is a mean over photon energy.", "The lowest plasmon is taken as the first energy at which ε₁ rises through zero with an ε₂ under 2, or under 5 if that zero is sharp. The strongest peak of energy loss can lie far higher. Over 8 eV ε₁ often grazes zero, so the plasmon can be many eV wide, and another zero could have counted. Its energy hasn't been tested against measurement."], "structure": {"cell": {"a": 4.561, "b": 4.62, "c": 10.203}, "sites": [["Sr", "2a", 0, 0, 0], ["Sr", "2b", 0.5, 0, 0.2903], ["Rh", "2a", 0, 0, 0.691], ["As", "2b", 0.5, 0, 0.5976]], "relaxed_in": "r²SCAN+rVV10", "starting_structure": "a calculated one from the Alexandria database"}, "values": {"unscreened_plasma_energy_of_free_electrons_eV": 2.0, "least_unscreened_plasma_energy_over_polarisations_eV": 1.02, "polarisation_of_plasmon_and_onset": "along a", "lowest_plasmon_eV": 12.06, "interband_onset_eV": null, "reflectance_percent": {"450 nm": 41, "550 nm": 47, "633 nm": 50, "650 nm": 50}, "permittivity_at_633_nm": {"ε1": 3.5, "ε2": 18}, "interband_ε2": {"0.5 eV": 6.2, "0.75 eV": 5.1, "1 eV": 4.1, "1.25 eV": 5.1, "1.5 eV": 15, "2 eV": 17, "3 eV": 7.5, "5 eV": 5.2}, "colour_CIELAB": {"L*": 74, "a*": -2, "b*": 7, "C*": 7}, "sunlight_absorbed_by_an_opaque_piece_percent": 57, "daylight_through_a_10_nm_film_percent": 31, "width_of_hyperbolic_range_eV": 0.07, "absorption_of_a_small_sphere_in_water_um2_per_um3": {"400 to 700 nm": 20, "700 to 1350 nm": 3.2}, "mean_interband_ε2_from_800_to_2500_nm": 6.7}, "ground_state": {"method": "r²SCAN+rVV10", "program": "dft", "energy_above_hull_meV_per_atom": 132, "magnetic_order": "none"}, "notes_on_the_results": {"notes": ["The free electrons' plasma energy is 2.00 eV (3.1 along a, 1.0 along b and 1.2 along c). The plasmon is given for light polarised along a, where the crystal conducts best. That polarisation's ε₁ first rises through zero at 0.88 eV, but with an ε₂ of 11 that is too damped to count as a plasmon. The lowest zero that is sharp, or has little loss, is the plasmon at 12.06 eV. By axis, the lowest plasmons are: none under 8 eV (a zero at 0.88 eV is too damped) along a, none under 8 eV (a zero at 0.25 eV is too damped) along b and 6.06 eV (a zero at 0.37 eV is too damped) along c.", "Up to 8 eV, the mean ε₂ of the transitions between bands has a local peak of 20 at 1.8 eV. For light polarised along a, the ε₂ of the transitions between bands is already over 1 at 0.3 eV, the lowest energy that is looked at, so no onset is given. A clear window, in which it stays under 1 just above the plasmon, is looked for only where the plasmon lies under 5 eV.", "At 633 nm, by axis, ε is −0.29 + 18i along a, 2.4 + 21i along b and 8.4 + 15i along c. Depending on the polarisation, it reflects 52% along a, 53% along b and 44% along c, a contrast of 9 points.", "The absorption of a small sphere of it in water has no strong, clear peak between 0.5 and 5 eV, but rises to 62 μm² per μm³ by 5 eV. The sphere's plasmon needs ε₁ near −3.5 and a small ε₂.", "From 0.39 eV to 0.46 eV the crystal is hyperbolic: ε₁ is negative for one polarisation and positive for another, and in both larger in size than ε₂. The loss matters least at 0.41 eV, where ε is −35 + 27i along a, 6.0 + 4.4i along b and 2.1 + 5.6i along c. Its lower end is set by the positive ε₁, and just beyond it ε is 5.1 + 5.5i along b. Its upper end is set by the negative ε₁, and just beyond it ε is −22 + 22i along a."]}, "run_times": {"this_property": ["r²SCAN+rVV10 single point with independent-particle optics (4 atoms, 640 k-points, 320-point k-mesh for the optics, 73 bands, k·p interpolation between the k-points): 52 s on 4 vCPUs (AMD EPYC)."]}}